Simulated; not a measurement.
{"formula": "HfZr2Pd", "space_group": "P4/mmm", "property": "plasma frequency and Fermi velocity", "method": {"name": "r²SCAN", "program": "The DFT code and BoltzTraP2 26.3.1", "known_error": "In our tests on 28 metals, its plasma frequencies missed the measured ones by 13% in the median and were mostly too high, most of all in the magnets Fe and FeSn, at 1.7 and 2.6 times the measured."}, "notes": ["BoltzTraP2 interpolated the bands from 594 irreducible k-points. The sums over the Fermi surface are at 300 K, without spin–orbit coupling. The plasma frequency is Drude's, unscreened. All electrons are taken to have one mean free path λ, which isn't calculated. Correlations that make electrons heavier are left out."], "structure": {"cell": {"a": 3.276, "c": 7.626}, "sites": [["Hf", "1a", 0, 0, 0], ["Zr", "2h", 0.5, 0.5, 0.2716], ["Pd", "1b", 0, 0, 0.5]], "relaxed_in": "r²SCAN", "starting_structure": "a calculated one from the Alexandria database"}, "values": {"plasma_frequency_eV": 3.89, "rms_fermi_velocity_1e5_m_per_s": 3.78, "resistivity_times_mean_free_path_1e-16_ohm_m2": 13.0, "lowest_plasma_frequency_eV": 3.66, "highest_plasma_frequency_eV": 4.0, "resistivity_times_mean_free_path_along_best_axis_1e-16_ohm_m2": 12.6, "resistivity_times_mean_free_path_along_worst_axis_1e-16_ohm_m2": 13.8}, "ground_state": {"method": "r²SCAN", "program": "dft", "energy_above_hull_meV_per_atom": 33, "magnetic_order": "none"}, "notes_on_the_results": {"notes": ["The plasma frequency is 4.00 eV in the ab plane and 3.66 along c, with a root mean square of 3.89. On their own k-mesh, these sums have 0.83 states per eV and atom at the Fermi level.", "The resistivity times λ is 12.6 × 10⁻¹⁶ Ω m² in the ab plane and 13.8 along c, with a harmonic mean of 13.0."]}, "run_times": {"this_property": ["r²SCAN single point with band energies, 5 runs (4 atoms, 576 k-points): from 11 s (bands at 98 k-points) to 20 s (bands at 594 k-points) on 4 vCPUs (AMD EPYC), summing to 81 s.", "BoltzTraP2, band interpolation and Boltzmann transport, 3 runs (4 atoms, 4 bands): from 4 s (98 irreducible k-points) to 5 s (594 irreducible k-points) on 4 vCPUs (AMD EPYC), summing to 14 s.", "Together these used 6.3 vCPU-minutes."]}}